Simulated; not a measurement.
{"formula": "La2TiIr3Si4", "space_group": "P-4m2", "property": "Mössbauer parameters", "of": {"nucleus": "193Ir"}, "method": {"name": "r²SCAN", "program": "dft", "known_error": "These runs use's own PAW data, which differ from the ground state's."}, "notes": ["Spin–orbit coupling is left out, which can move the gradients at and beside Ir. In our tests it moved some heavy elements' by next to nothing, and Bi's in Bi₂Se₃ by over half."], "structure": {"cell": {"a": 4.186, "c": 10.385}, "sites": [["La", "2g", 0, 0.5, 0.2578], ["Ti", "1a", 0, 0, 0], ["Ir", "1b", 0.5, 0.5, 0], ["Ir", "2g", 0, 0.5, 0.619], ["Si", "1c", 0.5, 0.5, 0.5], ["Si", "1d", 0, 0, 0.5], ["Si", "2g", 0, 0.5, 0.859]], "relaxed_in": "r²SCAN", "starting_structure": "a calculated one from the Alexandria database"}, "values": {"sites": {"Ir1": {"isomer_shift_mm_per_s": 0.17, "quadrupole_splitting_mm_per_s": 1.81, "Vzz_1e21_V_per_m2": 11.7, "asymmetry": 0, "Vzz_axis": "along c"}, "Ir2": {"isomer_shift_mm_per_s": 1.28, "quadrupole_splitting_mm_per_s": -1.0, "Vzz_1e21_V_per_m2": -6.36, "asymmetry": 0.39, "Vzz_axis": "along c (towards a neighbouring Si)"}}, "mean_isomer_shift_mm_per_s": 0.91}, "ground_state": {"method": "r²SCAN", "program": "dft", "energy_above_hull_meV_per_atom": 76, "magnetic_order": "none"}, "notes_on_the_results": {"notes": ["The parameters are for atoms at rest. Velocities are for the γ ray of 73 keV. The splitting has the sign of eQVzz, for the ground level's tabulated quadrupole moment Q of +751 mb (Stone, IAEA, INDC(NDS)-0833, 2021). A site's number counts its element's sites in the structure's order.", "By Löwdin's projections in the DFT code, Ir1's d orbitals hold 8.03 electrons, and dxy + dx²−y² − (dxz + dyz)/2 − dz² is −0.01, with z along the axis of Vzz; Ir2's d orbitals hold 8.13 electrons, and dxy + dx²−y² − (dxz + dyz)/2 − dz² is −0.03, with z along the axis of Vzz. These counts move charge from anions to cations, so they compare only between sites with like neighbours, and to about 0.03 electron. A positive imbalance makes Vzz more positive, but uneven p orbitals, which aren't counted, often outweigh it.", "The isomer shift is against Ir metal, from the density at the nucleus by a straight line that is fitted to the measured shifts of 7 sites. So few sites make the known error itself unsure, and five of them are complex ions, which we calculated in salts of our own choice."]}, "run_times": {"this_property": ["r²SCAN single point with electric field gradients (10 atoms, 2,250 k-points): 1.9 min on 4 vCPUs (Intel Xeon).", "r²SCAN single point with electric field gradients on a coarser k-mesh as a check (10 atoms, 968 k-points): 91 s on 4 vCPUs (Intel Xeon).", "r²SCAN single point (10 atoms, 486 k-points): 64 s on 4 vCPUs (Intel Xeon).", "Together these used 18 vCPU-minutes."]}}